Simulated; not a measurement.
{"material": "ZrP", "structure_type": "space group Fm-3m", "space_group": "Fm-3m (225)", "method": "Plane-wave PAW DFT, on a perfect, fully ordered crystal. r²SCAN, PBEsol and RPBE each relaxed it at 0 K within its space group, and searched its primitive cell for a lower electronic or magnetic state. Each keeps its own lattice. The main method is r²SCAN, whose lattice and moments any further method takes, with no such search. Spin–orbit coupling is left out unless it's named. Each film or square line is a flawless single crystal at 295 K, with the bulk's bands, and with walls that are assumed to scatter every electron diffusely. Grain boundaries, liners, surface states and confinement are left out, so the narrowest widths only show that model's limit. It's solved in the relaxation-time approximation, in which each state takes the transport time of the nearest patch of the Fermi surface in the bulk's full Boltzmann solution for scattering by phonons. A mean is over 192 evenly spread orientations, as for long grains in series.", "lab_check": "This model passed its lab check on elemental metals' films. With diffuse faces the main method differed from 16 measured rises in resistivity of thin single-crystal films, of 6 elemental metals and nearly all from one laboratory, by 39% on average (12 too low), where our limit for passing is 50%, and gave about half of the one magnet's. It differed from 12 less certain values by a factor of 1.5 on average. An earlier study of this model missed a stricter limit on more films. Lines are unchecked. No compound has a firm check.", "conventional_cell_by_method": {"r²SCAN": {"a_A": 5.2914}, "PBEsol": {"a_A": 5.2346}, "RPBE": {"a_A": 5.3193}}, "primitive_cell_in_r²SCAN": {"vectors_A": [[0.0, 2.6457, 2.6457], [2.6457, 0.0, 2.6457], [2.6457, 2.6457, 0.0]], "fractional_sites": [["Zr", 0.0, 0.0, 0.0], ["P", 0.5, 0.5, 0.5]]}, "largest_difference_from_a_fuller_solution_on_the_Cartesian_axes_at_5_to_20_nm_percent": {"r²SCAN": 0.3, "PBEsol": 0.4, "RPBE": 0.3, "r²SCAN with spin–orbit coupling": 0.2}, "widths_nm": [2, 3, 4, 5, 7, 10, 15, 20, 30, 50], "mean_resistivity_uohm_cm": {"r²SCAN": {"bulk": 27.7, "film": [52.4, 44.1, 39.8, 37.2, 34.3, 32.2, 30.6, 29.8, 29.1, 28.5], "line": [77.2, 60.1, 51.6, 46.5, 40.7, 36.5, 33.4, 31.9, 30.4, 29.3]}, "PBEsol": {"bulk": 22.9, "film": [47.4, 39.2, 35.0, 32.5, 29.6, 27.4, 25.8, 25.0, 24.3, 23.7], "line": [72.5, 55.4, 46.9, 41.8, 36.0, 31.8, 28.6, 27.1, 25.6, 24.5]}, "RPBE": {"bulk": 29.4, "film": [54.5, 46.0, 41.6, 39.0, 36.0, 33.9, 32.2, 31.5, 30.7, 30.2], "line": [79.7, 62.2, 53.5, 48.3, 42.5, 38.3, 35.1, 33.6, 32.1, 31.0]}, "r²SCAN with spin–orbit coupling": {"bulk": 27.8, "film": [52.5, 44.2, 39.9, 37.3, 34.4, 32.3, 30.7, 29.9, 29.2, 28.6], "line": [77.4, 60.3, 51.7, 46.6, 40.8, 36.6, 33.5, 32.0, 30.5, 29.4]}}, "least_and_most_of_the_orientations_tried_in_r²SCAN_uohm_cm": {"film": {"5 nm": [32.9, 41.4], "10 nm": [30.3, 34.0], "20 nm": [29.0, 30.6]}, "line": {"5 nm": [38.0, 50.2], "10 nm": [33.0, 38.1], "20 nm": [30.3, 32.6]}}, "by_top_face_in_r²SCAN_uohm_cm": {"(001), with the current along [110]": {"film": {"5 nm": 32.9, "10 nm": 30.3, "20 nm": 29.0}, "line": {"5 nm": 46.8, "10 nm": 36.6, "20 nm": 31.9}}, "(001), with the current at right angles to [110]": {"film": {"5 nm": 32.9, "10 nm": 30.3, "20 nm": 29.0}, "line": {"5 nm": 46.8, "10 nm": 36.6, "20 nm": 31.9}}, "(110), with the current along [1-10]": {"film": {"5 nm": 41.4, "10 nm": 34.0, "20 nm": 30.6}, "line": {"5 nm": 46.8, "10 nm": 36.6, "20 nm": 31.9}}, "(110), with the current at right angles to [1-10]": {"film": {"5 nm": 33.4, "10 nm": 30.5, "20 nm": 29.1}, "line": {"5 nm": 38.0, "10 nm": 33.0, "20 nm": 30.3}}, "(111), with the current along [10-1]": {"film": {"5 nm": 39.2, "10 nm": 33.0, "20 nm": 30.2}, "line": {"5 nm": 47.5, "10 nm": 37.1, "20 nm": 32.2}}, "(111), with the current at right angles to [10-1]": {"film": {"5 nm": 39.2, "10 nm": 33.0, "20 nm": 30.2}, "line": {"5 nm": 47.4, "10 nm": 36.9, "20 nm": 32.0}}}, "mean_resistivity_of_a_10_nm_line": {"range_across_methods_as_percent_of_their_mean": 18.0, "over_copper's_in_the_same_functional": {"r²SCAN": 4.5, "PBEsol": 3.96, "RPBE": 4.41, "r²SCAN with spin–orbit coupling": 4.51}}, "mean_resistivity_of_a_5_nm_line": {"range_across_methods_as_percent_of_their_mean": 14.0, "over_copper's_in_the_same_functional": {"r²SCAN": 3.2, "PBEsol": 2.91, "RPBE": 3.13, "r²SCAN with spin–orbit coupling": 3.21}}, "run_times": ["r²SCAN relaxation of the crystal, with a search for lower electronic states, in the DFT code (2 atoms): 16 s on 32 vCPUs (AMD EPYC).", "PBEsol relaxation of the crystal, with a search for lower electronic states, in the DFT code (2 atoms): 43 s on 32 vCPUs (Intel Xeon).", "RPBE relaxation of the crystal, with a search for lower electronic states, in the DFT code (2 atoms): 32 s on 32 vCPUs (Intel Xeon).", "r²SCAN phonons and phonon-limited resistivity, in the DFT code (2 atoms): 223 s on 32 vCPUs (AMD EPYC 9755).", "PBEsol phonons and phonon-limited resistivity, in the DFT code (2 atoms): 402 s on 32 vCPUs (Intel Xeon).", "RPBE phonons and phonon-limited resistivity, in the DFT code (2 atoms): 140 s on 32 vCPUs (Intel Xeon).", "r²SCAN with spin–orbit coupling phonons and phonon-limited resistivity, in the DFT code (2 atoms): 349 s on 32 vCPUs (AMD EPYC)."]}